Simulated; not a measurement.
{"formula": "Zr3CoAs2", "space_group": "Pnma", "property": "electric field gradients and quadrupole couplings", "method": {"name": "r²SCAN", "program": "dft", "known_error": "In our tests on 74 crystals, none a known magnet or with a U, 83 quadrupole couplings lay typically 10% from the measured ones, but small ones can be far off, and in four salts with nearly degenerate d orbitals Fe's Mössbauer splittings were mostly 1.6 to 3 times too large."}, "notes": ["The gradients are for atoms at rest. Vzz is the tensor's principal value of largest size. A coupling is the size of eQVzz/h, for the isotope's tabulated quadrupole moment Q (Stone, IAEA, INDC(NDS)-0833, 2021). A site's number counts its element's sites in the structure's order.", "The gradients are those of the magnetic state, whose order, uneven filling of the orbitals or slight distortion can give a site a gradient or an asymmetry that the structure's symmetry forbids. Where it makes a site's atoms differ, the largest is given. An NQR line leaves out the hyperfine field of that order, which would split it.", "The remaining notes are on the crystal's structure and ground state.", "r²SCAN puts the magnetic metals Cr, Fe and Co too low in energy beside many of their compounds, so one that has been made can seem unstable, most of all where that element is among its competing phases.", "r²SCAN can give a metal moments that are too large, or that the real one lacks, and can choose the wrong order."], "caution": "Some of these results are doubtful; see the notes after them.", "values": {"sites": {"Zr1": {"Vzz_1e21_V_per_m2": -3.58, "asymmetry": 0.13, "isotope": "91Zr", "quadrupole_coupling_size_MHz": 15.2, "highest_NQR_line_MHz": 4.55}, "Zr2": {"Vzz_1e21_V_per_m2": 9.84, "asymmetry": 0.09, "isotope": "91Zr", "quadrupole_coupling_size_MHz": 41.9, "highest_NQR_line_MHz": 12.5}, "Zr3": {"Vzz_1e21_V_per_m2": 1.65, "asymmetry": 0.28, "isotope": "91Zr", "quadrupole_coupling_size_MHz": 7.02, "highest_NQR_line_MHz": 2.08}, "Co": {"Vzz_1e21_V_per_m2": -2.61, "asymmetry": 0.78, "isotope": "59Co", "quadrupole_coupling_size_MHz": 26.5, "highest_NQR_line_MHz": 5.32}, "As1": {"Vzz_1e21_V_per_m2": 4.78, "asymmetry": 0.59, "Vzz_axis": "at 85° to its shortest bond (to Co)", "isotope": "75As", "quadrupole_coupling_size_MHz": 35.9, "highest_NQR_line_MHz": 19.0}, "As2": {"Vzz_1e21_V_per_m2": -0.67, "asymmetry": 0.24, "Vzz_axis": "at 86° to its shortest bond (to Co)", "isotope": "75As", "quadrupole_coupling_size_MHz": 5.05, "highest_NQR_line_MHz": 2.55}}}, "structure": {"cell": {"a": 10.776, "b": 3.793, "c": 10.554}, "sites": [["Zr", "4c", 0.0506, 0.25, 0.1209], ["Zr", "4c", 0.2188, 0.25, 0.7923], ["Zr", "4c", 0.3808, 0.25, 0.0592], ["Co", "4c", 0.1289, 0.25, 0.3721], ["As", "4c", 0.3101, 0.25, 0.4984], ["As", "4c", 0.4818, 0.25, 0.8087]], "relaxed_in": "r²SCAN", "starting_structure": "a calculated one from the Alexandria database"}, "ground_state": {"method": "r²SCAN", "program": "dft", "energy_above_hull_meV_per_atom": 38, "magnetic_order": "antiferromagnetic"}, "notes_on_the_results": {"notes": ["By Löwdin's projections, As1's p orbital along the axis of Vzz holds 1.30 electrons, and the two across it 1.30 each on average; As2's p orbital along the axis of Vzz holds 1.30 electrons, and the two across it 1.29 each on average. These counts move charge from anions to cations, so they compare only between sites with like neighbours, and to about 0.03 electron. In our tests an imbalance of under 0.2 electron followed the gradient poorly.", "At Zr1, Zr2, Zr3 and Co, a coarser mesh of k-points may change the gradient by up to a quarter, or by 0.04 × 10²¹ V/m² where it is small."]}, "run_times": {"this_property": ["r²SCAN single point with electric field gradients, 2 runs (48 atoms, spin-polarised): 4.1 min (72 k-points) and 17 min (126 k-points) on 16 vCPUs (Intel Xeon).", "r²SCAN single point (48 atoms, 120 k-points, spin-polarised): 7.3 min on 16 vCPUs (AMD EPYC).", "Together these used 7.6 vCPU-hours."]}}